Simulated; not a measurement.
{"formula": "CsLiPuBr5", "space_group": "C2/c", "property": "refractive index and optical absorption", "method": {"name": "r²SCAN+rVV10 by independent particles, moved to HSE06's gap, without excitons, local fields, phonons or spin–orbit coupling", "program": "dft", "known_error": "We have no test on magnets, and in our tests on 54 other crystals with direct gaps over 1.2 eV, it missed the refractive index measured below the gap by 3% on average."}, "notes": ["Spin–orbit coupling, which is left out, splits a partly filled f shell, and may change the gap and this spectrum markedly.", "The onsets share the error of HSE06's gap. We have no test on such magnets, and in our tests on four magnetic dioxides of actinides HSE06 missed the measured gap by 0.3 eV on average.", "Coordinates of k are in the reciprocal axes of the conventional cell.", "The remaining notes are on the crystal's structure and ground state.", "A partly filled 5f shell has several states in r²SCAN, and a calculation can end in one that is up to 0.1 eV per atom above the lowest, with another gap and another ranking of the magnetic orders.", "r²SCAN puts the filled 5f levels of plutonium too high and the empty ones too low, so the real gap may be much wider than r²SCAN's, as it was by 1.5 to 2 eV in our tests of three dioxides.", "With spin–orbit coupling a gap in r²SCAN+rVV10 is usually too narrow, so it needn't be nearer the real one than the gap without.", "r²SCAN+rVV10 can choose the wrong magnetic order, or give one to a crystal that really has none."], "caution": "Some of these results are doubtful; see the notes after them.", "values": {"refractive_index_at_long_wavelengths": 1.68, "electronic_permittivity": 2.83, "refractive_index_at_589_nm": 1.71, "refractive_index_at_589_nm_by_polarisation": {"at 16° from a": 1.7, "at 36° from c": 1.71, "along b": 1.71}, "birefringence_at_long_wavelengths": 0.017, "birefringence_at_589_nm": 0.016, "abbe_number": 37, "onset_of_direct_absorption_at_1_per_μm_eV": 3.42, "onset_above_band_gap_eV": 0.11, "onset_of_direct_absorption_at_10_per_μm_eV": 6.03, "direct_absorption_at_589_nm_per_μm": 0, "efficiency_of_an_ideal_solar_cell_0.5_μm_thick_by_direct_absorption_percent": 1.1}, "structure": {"cell": {"a": 9.26, "b": 12.861, "c": 10.528, "beta": 109.89}, "sites": [["Cs", "4e", 0, 0.3581, 0.25], ["Li", "4e", 0, 0.6904, 0.25], ["Pu", "4a", 0, 0, 0], ["Br", "4e", 0, 0.0867, 0.25], ["Br", "8f", 0.1075, 0.2024, 0.6035], ["Br", "8f", 0.193, 0.4218, 0.9396]], "relaxed_in": "r²SCAN+rVV10", "starting_structure": "a calculated one from the Alexandria database"}, "ground_state": {"method": "r²SCAN+rVV10", "program": "dft", "energy_above_hull_meV_per_atom": 61, "magnetic_order": "ferromagnetic", "kind_of_order_is_decided_in_this_method": false}, "notes_on_the_results": {"notes": ["Every transition is moved up by 2.40 eV, which makes the least direct gap 3.34 eV, as in HSE06. The band gap in HSE06 is 3.30 eV, and without phonons nothing is absorbed between the two.", "The transition across r²SCAN+rVV10's least direct gap, at the zone-boundary point k = (0, 1, 0), is forbidden or nearly so: its Kane energy 2|p|²/m is under 0.01 eV. No transition at that point up to 3.0 eV higher has a mean Kane energy of 1 eV.", "Some polarisation reaches 1 per μm at 3.39 eV, but from 4.41 to 5.15 eV none does, and only at 5.29 eV do they all. The first polarisation lies at 3° from c and the last at 24° from c, 21° apart. In between, the strongest absorption falls back to 0.00 per μm, at 4.64 eV.", "Up to 10 eV, the mean ε₂, smoothed by 0.1 eV, has peaks of 0.22 at 4.2 eV, 1.2 at 6.6 eV and 2.4 at 8.1 eV.", "The shift exceeds the gap that it corrects, so the strength of the absorption near the edge is uncertain. Where that absorption is strong, the index is uncertain too, even at long wavelengths. In a magnet one shift for all transitions is crude, and those within an ion's own shell, which colour many such crystals, are missing. With Pu, spin–orbit coupling could lower the edge by anything from almost nothing to about 1.2 eV, and no value from this spectrum is corrected for that. If p, d or f levels of Pu form a band edge, spin–orbit coupling mixes them, which can brighten a weak or forbidden transition, though not one that parity forbids, and can shrink the spread between polarisations. r²SCAN+rVV10 misplaces the f levels of Pu, so the transitions from or to them are unreliable.", "A weaker band lies below the main absorption, and the onset at 1 per μm may be either's.", "The remaining notes are on the crystal's structure and ground state.", "The ground state's moments on plutonium are the spins alone, without the orbital moments that spin–orbit coupling brings. The real moments on plutonium, and their order, may be quite different, or they may vanish.", "The magnetic order is undecided, since the lowest states are too close to rank with confidence."]}, "run_times": {"this_property": ["HSE06 single point with band energies, 2 runs (16 atoms, 18 k-points, bands at 4 k-points, spin-polarised): 4.9 to 11 min each on 32 vCPUs.", "PBEsol+U single point, 2 runs (16 atoms, 9 k-points, spin-polarised): 21 to 64 s each on 4 vCPUs (Intel Xeon).", "PBEsol+U search for the lowest filling of the orbitals (16 atoms, 9 k-points, spin-polarised, light settings): 1.9 min on 4 vCPUs (Intel Xeon).", "r²SCAN+rVV10 single point with independent-particle optics, 2 runs (16 atoms, 96 k-points, spin-polarised): 2.4 min (1 k-point for the optics, 52 empty bands) and 24 min (124 empty bands, k·p interpolation between the k-points) on 16 vCPUs.", "Together these used 16 vCPU-hours."]}}